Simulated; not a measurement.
{"formula": "Lu(SeO3)F", "space_group": "P2_1/m", "property": "infrared spectrum", "method": {"name": "r²SCAN, from the harmonic vibrations at Γ and the Born charges", "program": "dft", "known_error": "In our tests of r²SCAN on 200 measured infrared and Raman lines of 41 crystals, half of the frequencies were within 1.6% and nine in ten within 7%, soft ones worst, but no intensity was compared with a measurement."}, "notes": ["By symmetry, the optical modes are 11Ag + 7Bg, seen in Raman spectra alone; and 6Au + 9Bu, seen in infrared spectra alone.", "Only a few kinds of bond are examined in naming a mode's motion, so it may also stretch others.", "The lines are at their harmonic, transverse frequencies. Stability away from Γ wasn't calculated. Intensities are areas, averaged over directions and for a mole of the formula as it's written. A relative one has the largest as 100, and is null where symmetry forbids the line. Brackets give the direction of the field that is absorbed. Only the main shares of the kinetic energy are given.", "The remaining notes are on the crystal's structure and ground state.", "The gap in r²SCAN is typically 20 to 30% too narrow, by our tests."], "structure": {"cell": {"a": 4.304, "b": 6.89, "c": 6.485, "beta": 95.08}, "sites": [["Lu", "2e", 0.0382, 0.25, 0.129], ["Se", "2e", 0.8181, 0.25, 0.6472], ["O", "2e", 0.0809, 0.25, 0.4732], ["O", "4f", 0.0499, 0.5725, 0.1796], ["F", "2e", 0.5372, 0.25, 0.1368]], "relaxed_in": "r²SCAN", "starting_structure": "a calculated one from the Materials Project"}, "values": {"infrared_active_lines": 15, "strongest_line_cm-1": 660, "its_intensity_km_per_mol": 899, "total_intensity_km_per_mol": 3121, "highest_polar_longitudinal_frequency_cm-1": 907, "lines": [{"frequency_cm-1": 47, "symmetry": "Ag", "relative_intensity": null, "raman_active": true, "kinetic_energy": "Lu 40%, Se 38%, O 19%", "motion": "shifts SeO₃ groups"}, {"frequency_cm-1": 72, "symmetry": "Bg", "relative_intensity": null, "raman_active": true, "kinetic_energy": "O 62%, Se 25%", "motion": "turns SeO₃ groups"}, {"frequency_cm-1": 82, "symmetry": "Ag", "relative_intensity": null, "raman_active": true, "kinetic_energy": "Lu 57%, Se 24%"}, {"frequency_cm-1": 94, "symmetry": "Ag", "relative_intensity": null, "raman_active": true, "kinetic_energy": "Lu 58%, F 25%"}, {"frequency_cm-1": 100, "symmetry": "Bu (⊥ b)", "relative_intensity": 3, "raman_active": false, "kinetic_energy": "Se 40%, Lu 24%, O 21%"}, {"frequency_cm-1": 103, "symmetry": "Bg", "relative_intensity": null, "raman_active": true, "kinetic_energy": "Lu 35%, F 24%, Se 20%"}, {"frequency_cm-1": 108, "symmetry": "Au (∥ b)", "relative_intensity": 0, "raman_active": false, "kinetic_energy": "O 64%, Se 29%", "motion": "turns SeO₃ groups"}, {"frequency_cm-1": 128, "symmetry": "Bu (⊥ b)", "relative_intensity": 6, "raman_active": false, "kinetic_energy": "F 62%, Se 16%"}, {"frequency_cm-1": 132, "symmetry": "Ag", "relative_intensity": null, "raman_active": true, "kinetic_energy": "F 57%, Lu 19%"}, {"frequency_cm-1": 139, "symmetry": "Au (∥ b)", "relative_intensity": 4, "raman_active": false, "kinetic_energy": "F 87%"}, {"frequency_cm-1": 152, "symmetry": "Bg", "relative_intensity": null, "raman_active": true, "kinetic_energy": "O 44%, F 26%, Se 18%"}, {"frequency_cm-1": 174, "symmetry": "Au (∥ b)", "relative_intensity": 16, "raman_active": false, "kinetic_energy": "O 48%, Lu 33%, Se 17%"}, {"frequency_cm-1": 181, "symmetry": "Bg", "relative_intensity": null, "raman_active": true, "kinetic_energy": "F 42%, Lu 41%"}, {"frequency_cm-1": 181, "symmetry": "Ag", "relative_intensity": null, "raman_active": true, "kinetic_energy": "O 44%, Se 33%"}, {"frequency_cm-1": 189, "symmetry": "Bu (⊥ b)", "relative_intensity": 7, "raman_active": false, "kinetic_energy": "O 40%, Lu 23%, Se 20%"}, {"frequency_cm-1": 230, "symmetry": "Bu (⊥ b)", "relative_intensity": 29, "raman_active": false, "kinetic_energy": "O 62%, Lu 26%", "motion": "stretches Lu–O"}, {"frequency_cm-1": 263, "symmetry": "Ag", "relative_intensity": null, "raman_active": true, "kinetic_energy": "O 66%, Se 24%", "motion": "shifts SeO₃ groups"}, {"frequency_cm-1": 266, "symmetry": "Bg", "relative_intensity": null, "raman_active": true, "kinetic_energy": "O 80%", "motion": "stretches Lu–O"}, {"frequency_cm-1": 290, "symmetry": "Au (∥ b)", "relative_intensity": 0, "raman_active": false, "kinetic_energy": "O 84%", "motion": "bends SeO₃ groups"}, {"frequency_cm-1": 327, "symmetry": "Au (∥ b)", "relative_intensity": 8, "raman_active": false, "kinetic_energy": "O 96%", "motion": "turns SeO₃ groups"}, {"frequency_cm-1": 393, "symmetry": "Bg", "relative_intensity": null, "raman_active": true, "kinetic_energy": "O 94%", "motion": "bends SeO₃ groups"}, {"frequency_cm-1": 409, "symmetry": "Bu (⊥ b)", "relative_intensity": 46, "raman_active": false, "kinetic_energy": "F 78%", "motion": "stretches Lu–F"}, {"frequency_cm-1": 412, "symmetry": "Ag", "relative_intensity": null, "raman_active": true, "kinetic_energy": "F 89%", "motion": "stretches Lu–F"}, {"frequency_cm-1": 432, "symmetry": "Ag", "relative_intensity": null, "raman_active": true, "kinetic_energy": "O 75%, Se 21%", "motion": "bends SeO₃ groups"}, {"frequency_cm-1": 445, "symmetry": "Bu (⊥ b)", "relative_intensity": 1, "raman_active": false, "kinetic_energy": "O 69%, Se 16%", "motion": "bends SeO₃ groups"}, {"frequency_cm-1": 500, "symmetry": "Bu (⊥ b)", "relative_intensity": 40, "raman_active": false, "kinetic_energy": "O 78%, Se 21%", "motion": "bends SeO₃ groups"}, {"frequency_cm-1": 509, "symmetry": "Ag", "relative_intensity": null, "raman_active": true, "kinetic_energy": "O 87%", "motion": "bends SeO₃ groups"}, {"frequency_cm-1": 660, "symmetry": "Au (∥ b)", "relative_intensity": 100, "raman_active": false, "kinetic_energy": "O 83%, Se 17%", "motion": "stretches Se–O antisymmetrically"}, {"frequency_cm-1": 726, "symmetry": "Bg", "relative_intensity": null, "raman_active": true, "kinetic_energy": "O 86%", "motion": "stretches Se–O antisymmetrically"}, {"frequency_cm-1": 794, "symmetry": "Ag", "relative_intensity": null, "raman_active": true, "kinetic_energy": "O 84%, Se 16%", "motion": "stretches Se–O antisymmetrically"}, {"frequency_cm-1": 798, "symmetry": "Bu (⊥ b)", "relative_intensity": 61, "raman_active": false, "kinetic_energy": "O 88%", "motion": "stretches Se–O antisymmetrically"}, {"frequency_cm-1": 859, "symmetry": "Bu (⊥ b)", "relative_intensity": 24, "raman_active": false, "kinetic_energy": "O 90%", "motion": "stretches Se–O"}, {"frequency_cm-1": 870, "symmetry": "Ag", "relative_intensity": null, "raman_active": true, "kinetic_energy": "O 92%", "motion": "stretches Se–O symmetrically"}]}, "ground_state": {"method": "r²SCAN", "program": "dft", "energy_above_hull_meV_per_atom": 2, "magnetic_order": "none"}, "notes_on_the_results": {"notes": ["The Born charges, as means over directions and each element's atoms, are 3.99 for Lu, 2.56 for Se, −1.73 for O and −1.36 for F. A line's dipole needn't follow from the mean Born charges, since their principal values run from 1.60 to 3.44 for Se, from −3.14 to −0.71 for O and from −2.40 to −0.77 for F."]}, "run_times": {"this_property": ["r²SCAN DFPT Γ-point phonons, permittivity and Born charges with their ground state (12 atoms, 48 k-points, further k-points of its own for the field's response): 30 s on 16 vCPUs (AMD EPYC)."]}}